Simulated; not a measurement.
{"formula": "SrY5Mg6", "space_group": "Immm", "property": "orbital make-up of the electronic states", "method": {"name": "r²SCAN, with Löwdin's projections of the states", "program": "our DFT code", "known_error": "In our tests on 61 crystals, our DFT code and VASP agreed within 0.05 eV on a centre and 1 point on a share nine times in ten, but another choice of orbitals often changes a share by 10 to 60% of itself, and typically moves a centre by 0.1 eV, or by 0.3 for an early metal's d and 0.7 for a metal's p."}, "notes": ["Our DFT code projects the states on free atoms' orbitals, made orthogonal by Löwdin's method, and our own script averages over energy, so counts and shares are approximate.", "A shell's centre is the mean energy of the middle 80% of its filled states, over all its element's atoms, and its marks are the means around their 10% and 90% points. Its count includes its share of the bonds, so a formally empty shell has one too.", "Energies are from the Fermi level, and states are counted down to −17 eV. A shell may have gaps between its marks, so its centre is a mean and needn't be a level. Weight in a distant band can pull a mark far out, and the centre too.", "Densities of states are of both spins, and are converged to about 5%, except beside narrow peaks and in dips. Those at the Fermi level are averaged over about 0.1 eV, so beside a steep edge they take in its tail.", "The rest of the states lies in shells that aren't named, such as most elements' outer s, or in no orbital, as between the atoms. Most metals' empty p shells aren't projected on, so their neighbours' counts and shares take in part of that weight.", "The empty d shell of Sr is projected on for the shares, and not for the counts.", "The d shells of Sr and Y are wide enough to take in part of the neighbours' states, so their weight in the filled states and at the Fermi level can be too high.", "The remaining notes are on the crystal's structure and ground state.", "r²SCAN can give a metal moments that are too large, or that the real one lacks, and can choose the wrong order."], "values": {"filled_shells": {"Y 4d": {"electrons_per_atom": 2.5, "centre_eV": -1.06, "lower_mark_eV": -2.7, "upper_mark_eV": -0.2}}, "states_at_the_fermi_level_per_eV_per_atom": 0.85, "mean_states_per_eV_per_atom_in_ranges_from_the_fermi_level": {"−1.5 to 0 eV": 0.8, "−0.3 to 0 eV": 0.99, "0 to 0.3 eV": 0.91, "0 to 1.5 eV": 0.8}, "shares_at_the_fermi_level_percent": {"Y 4d": 63, "Sr 4d": 8, "the rest": 29}, "states_at_the_fermi_level_per_eV_per_atom_of_its_element": {"Sr 4d": 0.8, "Y 4d": 1.28}}, "structure": {"cell": {"a": 5.47, "b": 7.763, "c": 16.398}, "sites": [["Sr", "2a", 0, 0, 0], ["Y", "2d", 0.5, 0, 0.5], ["Y", "4i", 0, 0, 0.3323], ["Y", "4j", 0.5, 0, 0.1649], ["Mg", "4h", 0, 0.2327, 0.5], ["Mg", "8l", 0, 0.2581, 0.1712]], "relaxed_in": "r²SCAN", "starting_structure": "a calculated one from the Alexandria database"}, "ground_state": {"method": "r²SCAN", "program": "our DFT code", "energy_above_hull_meV_per_atom": 34, "magnetic_order": "ferromagnetic"}, "notes_on_the_results": {"notes": ["Within 1.5 eV of the Fermi level the density of states, per eV and atom and averaged over about 0.1 eV, is highest (1.19) at +1.40 eV. Within 1.5 eV of the Fermi level it is lowest (0.38) at the lower end of that range."]}, "run_times": {"this_property": ["Our DFT code, r²SCAN single point with density of states, 8 runs (12 atoms, 13×13×13 k-mesh for the density of states, spin-polarised): from 90 s (7×7×7 k-mesh) to 11 min (11×11×11 k-mesh) on 16 vCPUs, summing to 52 min.", "Of these, the runs added for the analysis of the shells (methods run: r²SCAN) used 5.9 vCPU-hours.", "Of these, the runs added for the analysis of the Fermi level (methods run: r²SCAN) used 8.0 vCPU-hours.", "A calculation may also rest on runs that weren't added for it."]}}